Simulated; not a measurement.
{"formula": "Mg2NiIrAs2", "space_group": "Ibam", "property": "relaxed structure and formation energy", "method": {"name": "r²SCAN", "program": "dft", "known_error": "On magnetic metals in our tests, it missed measured formation enthalpies by 0.08 eV per atom and volumes by 2% on average. Its competing phases and elements may have used any of our builds. Put on one zero, their energies agreed within 0.13 meV per atom in nine of ten, but about one magnetic run in fifty ended in another state."}, "notes": ["A learned potential took the relaxation's first steps, and DFT finished it. No distortion of lower symmetry was looked for, except any that an order of spins or orbitals brings, so the crystal may be unstable against one.", "The values with spin–orbit coupling rest on a further run, with no atom moved and the spins started along c. All the others leave it out.", "The hull is built from a list of measured and predicted phases of these elements, in the same method. Most of those were relaxed by a learned potential and then loosely by DFT, which in a few left the potential's cell as it was.", "In our tests the cohesive energies of 22 transition metals missed by 0.4 eV per atom on average, and a compound carries its elements' errors in proportion.", "The states at the Fermi level are averaged over about 0.1 eV.", "Our list of phases has no other structure of this formula, so none was compared."], "caution": "Some of these results are doubtful; see the notes after them.", "structure": {"cell": {"a": 5.627, "b": 12.131, "c": 5.724}, "sites": [["Mg", "8j", 0.2414, 0.3434, 0], ["Ni", "4a", 0, 0, 0.25], ["Ir", "4b", 0.5, 0, 0.25], ["As", "8j", 0.2277, 0.1226, 0]], "relaxed_in": "r²SCAN", "before_relaxation": {"source": "a calculated one from the Alexandria database", "space_group": "Ibam", "cell": {"a": 5.711, "b": 12.234, "c": 5.765}, "sites": [["Mg", "8j", 0.2415, 0.3429, 0], ["Ni", "4a", 0, 0, 0.25], ["Ir", "4b", 0.5, 0, 0.25], ["As", "8j", 0.2279, 0.1219, 0]]}}, "values": {"formation_energy_eV_per_atom": -0.454, "energy_above_hull_meV_per_atom": 91, "cohesive_energy_eV_per_atom": 3.94, "band_gap_eV": 0.0, "states_at_fermi_level_per_eV_per_atom": 0.36, "unenhanced_sommerfeld_coefficient_mJ_per_K2_per_mol_of_atoms": 0.86, "density_g_per_cm3": 7.64, "volume_Å3_per_atom": 16.28, "magnetic_order": "antiferromagnetic", "kind_of_order_is_decided_in_this_method": true, "net_moment_μB_per_formula_unit": 0.0, "formation_energy_with_spin_orbit_eV_per_atom": -0.447, "band_gap_with_spin_orbit_eV": 0.0, "states_at_fermi_level_with_spin_orbit_per_eV_per_atom": 0.38, "dimensions_of_bonding": 3, "is_polar": false, "nearest_neighbours_Å": {"Ni–As": 2.43, "Ir–As": 2.57, "Mg–As": 2.68}, "neighbours": {"Mg": "5 As at 2.68 to 2.92 Å, 2 Ir at 2.74 Å and 2 Ni at 2.79 Å [1 more As at 3.39 Å]", "Ni": "4 As at 2.43 Å, 4 Mg at 2.79 Å, 2 Ir at 2.81 Å and 2 Ni at 2.86 Å [NiAs₄ tetrahedron, angles 104 to 116°]", "Ir": "4 As at 2.57 Å, 4 Mg at 2.74 Å, 2 Ni at 2.81 Å and 2 Ir at 2.86 Å [IrAs₄ tetrahedron]", "As": "2 Ni at 2.43 Å, 2 Ir at 2.57 Å and 5 Mg at 2.68 to 2.92 Å"}, "shortest_distances_of_other_pairs_Å": {"Mg–Mg": 3.61}, "lowest_mixture_of_other_formulas": [{"formula": "Mg3As2", "space_group": "Ia-3", "share_of_atoms": 0.5, "formation_energy_eV_per_atom": -0.794, "structure_is_from": "the Materials Project"}, {"formula": "IrAs2", "space_group": "P2_1/c", "share_of_atoms": 0.2, "formation_energy_eV_per_atom": -0.555, "structure_is_from": "the Materials Project"}, {"formula": "Ni", "share_of_atoms": 0.167}, {"formula": "MgIr3", "space_group": "Imm2", "share_of_atoms": 0.133, "formation_energy_eV_per_atom": -0.28, "structure_is_by_analogy": true}], "energy_above_that_mixture_meV_per_atom": 91}, "notes_on_the_results": {"notes": ["Through its 5 As, Mg shares edges with 8 Mg, 2 Ni and 2 Ir, and corners with 4 Mg (Mg–As–Mg 162 to 163°), 6 Ni and 6 Ir. Through its 4 As, Ni shares edges with 4 Mg, 2 Ni and 2 Ir, and corners with 12 Mg and 4 Ir. Through its 4 As, Ir shares edges with 4 Mg, 2 Ni and 2 Ir, and corners with 12 Mg and 4 Ni.", "The formation energy is relative to hcp Mg, ferromagnetic fcc Ni, fcc Ir and black As (not its usual form).", "DFT often gives a metal weak moments that the real one lacks, so this one's may not be real."]}, "run_times": {"relaxation_and_ground_state": ["The learned potential PET-OMat, first guess at the structure, which DFT may not use (12 atoms): 7 s on 4 vCPUs (AMD EPYC).", "r²SCAN single point, 4 runs (12 atoms): from 24 s (48 k-points, spin-polarised) to 80 s (200 k-points, spin-polarised, light settings) on 4 vCPUs (Intel Xeon), summing to 2.8 min.", "r²SCAN single point, 11 runs (spin-polarised): from 6 s (12 atoms, 240 k-points, light settings) to 87 s (24 atoms, 128 k-points, light settings) on 16 vCPUs, summing to 6.2 min.", "r²SCAN relaxation, 2 runs (spin-polarised): 22 s (12 atoms, 200 k-points, 6 steps) and 67 s (24 atoms, 216 k-points, 5 steps) on 16 vCPUs (Intel Xeon).", "r²SCAN single point with band energies (24 atoms, 216 k-points, bands at 107 k-points, spin-polarised): 74 s on 16 vCPUs (Intel Xeon).", "r²SCAN single point with density of states (24 atoms, 75 k-points, 600-point k-mesh for the density of states, spin-polarised): 58 s on 16 vCPUs (Intel Xeon).", "r²SCAN+SOC single point with density of states (24 atoms, 75 k-points, 600-point k-mesh for the density of states): 5.1 min on 16 vCPUs (Intel Xeon).", "Together these used 4.2 vCPU-hours."]}}